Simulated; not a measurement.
{"formula": "Rb3Ce2PuTe6", "space_group": "C2/m", "property": "electric field gradients and quadrupole couplings", "method": {"name": "r²SCAN+rVV10", "program": "dft", "known_error": "In our tests on 74 crystals, none a known magnet or with a U, 83 quadrupole couplings lay typically 10% from the measured ones, but small ones can be far off, and in four salts with nearly degenerate d orbitals Fe's Mössbauer splittings were mostly 1.6 to 3 times too large."}, "notes": ["The gradients are for atoms at rest. Vzz is the tensor's principal value of largest size. A coupling is the size of eQVzz/h, for the isotope's tabulated quadrupole moment Q (Stone, IAEA, INDC(NDS)-0833, 2021). A site's number counts its element's sites in the structure's order.", "Spin–orbit coupling is left out, which can move the gradients at and beside Ce, Pu and Te. In our tests it moved some heavy elements' by next to nothing, and Bi's in Bi₂Se₃ by over half.", "The gradients are those of the magnetic state, whose order, uneven filling of the orbitals or slight distortion can give a site a gradient or an asymmetry that the structure's symmetry forbids. Where it makes a site's atoms differ, the largest is given. An NQR line leaves out the hyperfine field of that order, which would split it.", "The remaining notes are on the crystal's structure and ground state.", "r²SCAN leaves the 4f electron of trivalent Ce at the Fermi level, which can make an insulator a metal. A partly filled 4f shell has several states in r²SCAN, and a calculation can end in one that is up to 0.1 eV per atom above the lowest.", "A partly filled 5f shell has several states in r²SCAN, and a calculation can end in one that is up to 0.1 eV per atom above the lowest, with another gap and another ranking of the magnetic orders.", "Beside the open 4f shell of trivalent Ce, Eu or Yb, the gap in r²SCAN+rVV10 usually opens at the 4f levels, and was 4 to 8 times too narrow in our tests on five oxides.", "r²SCAN+rVV10 can choose the wrong magnetic order, or give one to a crystal that really has none."], "caution": "The crystal's structure or ground state is in some doubt; see the notes after the results.", "structure": {"cell": {"a": 8.04, "b": 14.003, "c": 8.813, "beta": 107.84}, "sites": [["Rb", "2a", 0, 0, 0], ["Rb", "4g", 0, 0.3322, 0], ["Ce", "4h", 0, 0.1664, 0.5], ["Pu", "2d", 0, 0.5, 0.5], ["Te", "4i", 0.2397, 0, 0.7071], ["Te", "8j", 0.2331, 0.3348, 0.7064]], "relaxed_in": "r²SCAN+rVV10", "starting_structure": "a calculated one from the Alexandria database"}, "values": {"sites": {"Rb1": {"Vzz_1e21_V_per_m2": -2.76, "asymmetry": 0.1, "Vzz_axis": "at 45° to its shortest bond (to Te)", "isotope": "87Rb", "quadrupole_coupling_size_MHz": 8.91, "highest_NQR_line_MHz": 4.46}, "Rb2": {"Vzz_1e21_V_per_m2": -2.8, "asymmetry": 0.01, "Vzz_axis": "at 45° to its shortest bond (to Te)", "isotope": "87Rb", "quadrupole_coupling_size_MHz": 9.04, "highest_NQR_line_MHz": 4.52}, "Ce": {"Vzz_1e21_V_per_m2": null}, "Pu": {"Vzz_1e21_V_per_m2": null}, "Te1": {"Vzz_1e21_V_per_m2": 2.31, "asymmetry": 0.23}, "Te2": {"Vzz_1e21_V_per_m2": 1.44, "asymmetry": 0.62}}}, "ground_state": {"method": "r²SCAN+rVV10", "program": "dft", "energy_above_hull_meV_per_atom": 0, "magnetic_order": "ferrimagnetic", "kind_of_order_is_decided_in_this_method": false}, "notes_on_the_results": {"notes": ["In 10²¹ V/m², Vzz comes out as +1.74 (asymmetry 0.11) at Ce and +8.6 (asymmetry 0.27) at Pu. That isn't given as a value, since the f shell may be partly filled, and this calculation can't be relied on for which of its orbitals are filled.", "The remaining notes are on the crystal's structure and ground state.", "The ground state's moments on plutonium are the spins alone, without the orbital moments that spin–orbit coupling brings. The real moments on plutonium, and their order, may be quite different, or they may vanish.", "The magnetic order is undecided, since the lowest states are too close to rank with confidence."]}, "run_times": {"this_property": ["r²SCAN+rVV10 single point with electric field gradients (12 atoms, 100 k-points, spin-polarised): 86 s on 16 vCPUs (AMD EPYC)."]}}